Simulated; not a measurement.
{"formula": "HfTa2Fe3", "space_group": "P4/mmm", "property": "plasma frequency and Fermi velocity", "method": {"name": "r²SCAN", "program": "The DFT code and BoltzTraP2 26.3.1", "known_error": "In our tests on 28 metals, its plasma frequencies missed the measured ones by 13% in the median and were mostly too high, most of all in the magnets Fe and FeSn, at 1.7 and 2.6 times the measured."}, "notes": ["BoltzTraP2 interpolated the bands from 216 irreducible k-points. The sums over the Fermi surface are at 300 K, without spin–orbit coupling. The plasma frequency is Drude's, unscreened. All electrons are taken to have one mean free path λ, which isn't calculated. Correlations that make electrons heavier are left out.", "These are the figures of the magnetic order that is given, and can change much with that order.", "The remaining notes are on the crystal's structure and ground state.", "r²SCAN puts the magnetic metals Cr, Fe and Co too low in energy beside many of their compounds, so one that has been made can seem unstable, most of all where that element is among its competing phases.", "r²SCAN can give a metal moments that are too large, or that the real one lacks, and can choose the wrong order."], "caution": "The crystal's structure or ground state is in some doubt; see the notes after the results.", "structure": {"cell": {"a": 3.079, "c": 9.362}, "sites": [["Hf", "1a", 0, 0, 0], ["Ta", "2g", 0, 0, 0.3365], ["Fe", "1d", 0.5, 0.5, 0.5], ["Fe", "2h", 0.5, 0.5, 0.1852]], "relaxed_in": "r²SCAN", "starting_structure": "a calculated one from the Alexandria database"}, "values": {"plasma_frequency_eV": 3.82, "rms_fermi_velocity_1e5_m_per_s": 3.89, "resistivity_times_mean_free_path_1e-16_ohm_m2": 14.6, "lowest_plasma_frequency_eV": 2.92, "highest_plasma_frequency_eV": 4.19, "resistivity_times_mean_free_path_along_best_axis_1e-16_ohm_m2": 12.5, "resistivity_times_mean_free_path_along_worst_axis_1e-16_ohm_m2": 21.9, "spin_polarisation_of_current_percent": 16}, "ground_state": {"method": "r²SCAN", "program": "dft", "energy_above_hull_meV_per_atom": 85, "magnetic_order": "ferrimagnetic", "kind_of_order_is_decided_in_this_method": false}, "notes_on_the_results": {"notes": ["The plasma frequency is 4.19 eV in the ab plane and 2.92 along c, with a root mean square of 3.82.", "The resistivity times λ is 12.5 × 10⁻¹⁶ Ω m² in the ab plane and 21.9 along c, with a harmonic mean of 14.6.", "The mean plasma frequency is 2.91 eV for the majority spin and 2.47 eV for the minority spin, which add in squares. In these sums the two spins have 0.29 and 0.25 states per eV and atom, with root-mean-square velocities of 4.04 and 3.71 × 10⁵ m/s. With one relaxation time, the current's spin polarisation is 16%, in favour of the majority spin.", "The remaining notes are on the crystal's structure and ground state.", "The magnetic order is undecided, since the lowest states are too close to rank with confidence."]}, "run_times": {"this_property": ["r²SCAN single point with band energies (6 atoms, 1,024 k-points, bands at 98 k-points, spin-polarised): 29 s on 4 vCPUs (AMD EPYC).", "r²SCAN single point with band energies, 2 runs (6 atoms, 1,024 k-points, spin-polarised): 13 s (bands at 216 k-points) and 20 s (bands at 320 k-points) on 16 vCPUs (AMD EPYC).", "BoltzTraP2, band interpolation and Boltzmann transport, 2 runs (6 atoms, 10 bands): 5 s (98 irreducible k-points) and 6 s (216 irreducible k-points) on 4 vCPUs (AMD EPYC).", "Together these used 11 vCPU-minutes."]}}